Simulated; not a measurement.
{"formula": "TlSrFe2Cl8", "space_group": "C2/m", "property": "magnetic ground state among collinear orders", "method": {"name": "r²SCAN+U+rVV10 (U = 2.5 eV on Fe)", "program": "dft", "known_error": "On oxides and halides with a U in our tests, it told rightly whether a magnet has a net moment or is an antiferromagnet in 158 of 184, missed measured ordered moments by 0.3 μB on average, and gave an order to 10 of 11 that really have none. Its competing phases and elements may have used any of our builds. Put on one zero, their energies agreed within 0.13 meV per atom in nine of ten, but about one magnetic run in fifty ended in another state."}, "notes": ["The moments are spins alone, and a site's is that within a sphere whose radius is about 0.4 of its atom's shortest bond.", "A label such as Cl1 counts that element's sites, in the structure's order.", "The values with spin–orbit coupling rest on a further run, with no atom moved and the spins started along c. All the others leave it out."], "caution": "Some of these results are doubtful; see the notes after them.", "values": {"magnetic_order": "ferromagnetic", "kind_of_order_is_decided_in_this_method": false, "net_moment_μB_per_formula_unit": 9.0, "magnetisation_T": 0.3, "site_moments_μB": {"Fe": 3.71, "Cl1": 0.09, "Cl2": 0.11, "Cl3": 0.08}, "spin_polarisation_at_fermi_level_percent": -100, "whole_band_gap_of_the_insulating_spin_eV": 5.03, "with_spin_orbit": {"sizes_of_spin_moments_μB": {"Fe": 3.71}, "net_spin_moment_μB_per_formula_unit": 9.0}, "without_it_on_the_same_k_points": {"sizes_of_spin_moments_μB": {"Fe": 3.72}, "net_spin_moment_μB_per_formula_unit": 9.0}, "list_of_orders": [{"order": "parallel spins", "energy_meV_per_magnetic_atom": 0}, {"order": "spins opposed in all of the Fe–Fe pairs at 5.13 Å, none at 5.24 Å and none at 6.18 Å", "energy_meV_per_magnetic_atom": 1.0}, {"order": "spins opposed in all of the Fe–Fe pairs at 5.13 Å, none at 5.24 Å and half at 6.18 Å", "energy_meV_per_magnetic_atom": 5.1}, {"order": "spins opposed in none of the Fe–Fe pairs at 5.13 Å, none at 5.24 Å and half at 6.18 Å", "energy_meV_per_magnetic_atom": 5.1}]}, "structure": {"cell": {"a": 9.99, "b": 7.27, "c": 9.75, "beta": 95.96}, "sites": [["Tl", "2a", 0, 0, 0], ["Sr", "2c", 0, 0, 0.5], ["Fe", "4i", 0.4111, 0, 0.7436], ["Cl", "4i", 0.2902, 0, 0.5323], ["Cl", "4i", 0.315, 0, 0.9382], ["Cl", "8j", 0.0449, 0.2471, 0.7356]], "relaxed_in": "r²SCAN+U+rVV10 (U = 2.5 eV on Fe)", "starting_structure": "a calculated one from the Alexandria database"}, "ground_state": {"method": "r²SCAN+U+rVV10", "program": "dft", "energy_above_hull_meV_per_atom": 108}, "notes_on_the_results": {"notes": ["By their coarse meshes of k-points, the list's energies can be several meV off.", "The polarisation is averaged over about 0.1 eV, and is negative since it favours the minority spin.", "The crystal's relaxation moved far from the starting structure.", "The magnetic order is undecided, since the lowest states are too close to rank with confidence. One of them has opposed spins and no net moment, and the values are for another.", "This is the lowest state found from 18 collinear starts. The list's distances and energies, per Fe, are from rougher runs with fewer k-points, on the structure relaxed from parallel spins. With the two compared states relaxed and with the full k-points, the best other state lies 1.0 meV per Fe higher. The list leaves out further states, from +6.9 up.", "The electrons with a U may settle in several states, and this is the lowest that a search found in this cell.", "The ground state's Fermi level lies about 0.2 eV above a gap of about 1.2 eV, with 1 electron between them for every 12 atoms, and about 0.1 eV below a gap of about 1.5 eV, with 1 hole between them for every 12 atoms. It is a half-metal, with its gap in the majority spin.", "The crystal comes out as a metal with its U, which suits insulators: a U favours moments, and an order of charges or orbitals that would open a gap can be missed."]}}